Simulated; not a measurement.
{"formula": "CaSnSiO5", "space_group": "C2/c", "property": "the elastic constants, and the bulk, shear and Young's moduli, in a hybrid", "method": {"name": "small strains in a hybrid, starting from the crystal as relaxed in PBE0", "program": "dft", "run_in": "PBE0", "in_general": "The crystal is strained slightly along each independent direction, in the hybrid that relaxed it and its own magnetic order. Each cell's atoms are relaxed on a coarse k-mesh, and r²SCAN's change of stress on a fine one corrects for that, except in a magnetic or correlated insulator, or where a strain nearly closes r²SCAN's gap. The moduli are Hill's means at 0 K. The DFT code relaxes the crystal and each strained cell's atoms, and gives the stresses. Our own scripts combine them and fit the constants."}, "structure": {"cell": {"a": 6.717, "b": 8.883, "c": 7.192, "beta": 113.69}, "sites": [["Ca", "4e", 0, 0.3359, 0.25], ["Sn", "4a", 0, 0, 0], ["Si", "4e", 0, 0.6808, 0.25], ["O", "4e", 0, 0.0862, 0.25], ["O", "8f", 0.107, 0.2135, 0.6271], ["O", "8f", 0.1761, 0.4343, 0.9098]], "relaxed_in": "PBE0", "starting_structure": "a measured one from the Crystallography Open Database"}, "values": {"bulk_modulus_in_GPa": null, "shear_modulus_in_GPa": null, "Young's_modulus_in_GPa": null}, "notes_on_the_results": {"notes": ["There are no elastic constants in PBE0. The strained cells are first relaxed in r²SCAN, from PBE0's structure. There a strain of about 1% moves atoms by up to 0.18 Å, too far for the stresses to be taken as linear in it. So in that functional, and at that lattice, the crystal is very soft along that motion, or unstable. Atoms of the site Ca move furthest, one of them roughly along c, under the strain ε₅ = −1.5%, ε₆ = +1.5% (x along a and y in the plane of a and b)."]}, "run_times": {"this_calculation": ["r²SCAN relaxation in a fixed cell for the elastic constants, 9 runs (16 atoms, 100 k-points): from 7 s (4 steps) to 79 s (8 steps) on 16 vCPUs, summing to 3.0 min."]}}